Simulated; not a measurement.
{"formula": "Sc8PSe3S4", "space_group": "R-3m", "property": "plasma frequency and Fermi velocity", "method": {"name": "r²SCAN", "program": "The DFT code and BoltzTraP2 26.3.1", "known_error": "In our tests on 28 metals, its plasma frequencies missed the measured ones by 13% in the median and were mostly too high, most of all in the magnets Fe and FeSn, at 1.7 and 2.6 times the measured."}, "notes": ["BoltzTraP2 interpolated the bands from 515 irreducible k-points. The sums over the Fermi surface are at 300 K, without spin–orbit coupling. The plasma frequency is Drude's, unscreened. All electrons are taken to have one mean free path λ, which isn't calculated. Correlations that make electrons heavier are left out."], "structure": {"cell": {"a": 7.534, "c": 18.384}, "sites": [["Sc", "6c", 0, 0, 0.2407], ["Sc", "18h", 0.1571, 0.8429, 0.0867], ["P", "3a", 0, 0, 0], ["Se", "9e", 0.5, 0, 0], ["S", "3b", 0, 0, 0.5], ["S", "9d", 0.5, 0, 0.5]], "relaxed_in": "r²SCAN", "starting_structure": "a calculated one from the Alexandria database"}, "values": {"plasma_frequency_eV": 3.67, "rms_fermi_velocity_1e5_m_per_s": 4.65, "resistivity_times_mean_free_path_1e-16_ohm_m2": 18.3, "lowest_plasma_frequency_eV": 3.55, "highest_plasma_frequency_eV": 3.73, "resistivity_times_mean_free_path_along_best_axis_1e-16_ohm_m2": 17.8, "resistivity_times_mean_free_path_along_worst_axis_1e-16_ohm_m2": 19.5}, "ground_state": {"method": "r²SCAN", "program": "dft", "energy_above_hull_meV_per_atom": 32, "magnetic_order": "none"}, "notes_on_the_results": {"notes": ["The plasma frequency is 3.73 eV in the ab plane and 3.55 along c, with a root mean square of 3.67. On their own k-mesh, these sums have 0.45 states per eV and atom at the Fermi level.", "The resistivity times λ is 17.8 × 10⁻¹⁶ Ω m² in the ab plane and 19.5 along c, with a harmonic mean of 18.3."]}, "run_times": {"this_property": ["r²SCAN single point with band energies, 7 runs (16 atoms, 196 k-points): from 8 s (bands at 32 k-points) to 46 s (bands at 320 k-points) on 16 vCPUs (AMD EPYC), summing to 3.1 min.", "BoltzTraP2, band interpolation and Boltzmann transport, 4 runs (16 atoms, 7 bands): from 3 s (32 irreducible k-points) to 4 s (515 irreducible k-points) on 4 vCPUs (AMD EPYC), summing to 14 s.", "Together these used 50 vCPU-minutes."]}}